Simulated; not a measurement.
{"formula": "Ba2Co(PO4)2", "space_group": "P2_1/c", "property": "lattice thermal conductivity", "of": {"temperature_K": 300}, "method": {"name": "the phonons' Boltzmann equation with three-phonon, four-phonon and isotope scattering but none by spins, and wave-like tunnelling between branches, on forces from r²SCAN+U", "program": "The DFT code, phono3py 4.13 and FourPhonon 1.3, with our own scripts for the force constants", "known_error": "In our tests near 300 K, some in PBEsol, crystals that were too anharmonic for this method or had imaginary modes came out at 0.3 to 4 times the measured value."}, "notes": ["The forces are those of the antiferromagnetic state that was calculated, at 0 K. Heat that the spins carry is left out, and so is their scattering of phonons. That scattering would lower the lattice's part, above all where the spins are disordered. In our test at 300 K, MnF₂, MnO and MnTe, and NiO and Fe₂O₃ with a U, came out at 0.7 to 1.4 times their measured conductivities, but Cr₂O₃ at 3.4 times.", "An element's sites are numbered in the order in which the structure lists them.", "Wavevectors q are in the reciprocal axes of the conventional cell.", "The remaining notes are on the crystal's structure and ground state.", "In our tests on oxides, the gap in r²SCAN with a U missed measured ones by 0.5 eV on average, and was about as often too wide as too narrow.", "r²SCAN+U can choose the wrong magnetic order, or give one to a crystal that really has none."], "caution": "Some of these results are doubtful; see the notes after them.", "values": {"conductivity_W_per_m_K": null}, "structure": {"cell": {"a": 5.304, "b": 8.902, "c": 16.972, "beta": 107.28}, "sites": [["Ba", "4e", 0.0254, 0.1559, 0.2697], ["Ba", "4e", 0.1877, 0.7024, 0.9808], ["Co", "4e", 0.4062, 0.0139, 0.1354], ["P", "4e", 0.1861, 0.0918, 0.9229], ["P", "4e", 0.4187, 0.1106, 0.666], ["O", "4e", 0.1028, 0.6373, 0.6242], ["O", "4e", 0.2229, 0.0963, 0.0151], ["O", "4e", 0.2405, 0.5643, 0.391], ["O", "4e", 0.2452, 0.0307, 0.5879], ["O", "4e", 0.2896, 0.6133, 0.8332], ["O", "4e", 0.3122, 0.2275, 0.1688], ["O", "4e", 0.375, 0.202, 0.8987], ["O", "4e", 0.3913, 0.0266, 0.743]], "relaxed_in": "r²SCAN+U (U = 2.3 eV on Co)", "starting_structure": "a measured one from the Crystallography Open Database"}, "ground_state": {"method": "r²SCAN+U", "program": "dft", "energy_above_hull_meV_per_atom": 11, "magnetic_order": "antiferromagnetic"}, "notes_on_the_results": {"notes": ["The conductivity isn't settled, since the calculation gives its phonons a mean width of 10.1% of their frequencies, which is too wide for the method, whose limit is 8%. That width may be the method's error, since the crystal has stiff bonds, with phonons up to 1159 cm⁻¹, and where such bonds swing, as in a molecular ion, this method can overstate four-phonon scattering. Without four-phonon scattering, whose calculated rates are unsure once they are so high, the mean width would be 6.0%. The fitted force constants give no imaginary phonon.", "The solution itself came to 0.62 W/(m K), as a mean over directions. That and the figures below may be far off, and count as no values. In our tests, crystals that were too anharmonic mostly came out at 0.4 to 0.9 times their measured conductivities, but CuI at 4 times. The force constants were fitted to the forces in 36 randomly displaced supercells, with Born charges found by perturbation theory with PBEsol+U, on the crystal as relaxed in that, with a U of 3.32 eV on Co.", "By direction, the solution came to 0.63 W/(m K) along a, 0.52 along b and 0.71 along c, and its principal values are 0.52, 0.62 and 0.73. The lowest lies along b.", "The heat capacity is 1.99 MJ/(m³ K). In displacements as large as classical thermal motion's, the cubic forces are 14% of the harmonic ones. The strongest bonds set that figure, which says little of a loosely held atom. Over all the modes, most of which carry little heat, the phonons' widths are on average 10.1% of their frequencies, and would be 6.0% without four-phonon scattering. Four-phonon collisions make 36% of the scattering of those that carry the heat.", "Half of the heat is carried by phonons below 62 cm⁻¹, and nine tenths below 295, in a spectrum that reaches 1159 and whose widest gap runs from 601 to 932. Half is carried by free paths of over 0.72 nm, in modes that hold 3.3% of the heat capacity. Half is carried by phonons that are faster than 1.3 km/s, and half by those that live longer than 0.65 ps. These medians follow whichever modes still carry the heat, so more scattering can raise them.", "By frequency, in steps of 100 cm⁻¹ from zero, the shares of the heat are 68, 12, 10, 1, 3 and 4%, with 2% above 600. By branch, counted from the lowest at each wavevector, the first 6 carry 5, 19, 7, 3, 6 and 4%, and the other 150 together 56%.", "These are the 8 modes with the largest shares of the heat on this mesh of 63 wavevectors, each with its number of equivalent wavevectors, its frequency, speed and lifetime, and their joint share: branch 2 at q = (1/7, 0, −1/3), ×2, 26 cm⁻¹, 2.5 km/s, 5.5 ps, 6.8%; branch 2 at q = (1/7, 0, 0), ×2, 25 cm⁻¹, 2.5 km/s, 5.1 ps, 6.0%; branch 2 at q = (0, 0, 1/3), ×2, 19 cm⁻¹, 2.5 km/s, 3.9 ps, 3.4%; branch 3 at q = (0, 1/3, 0), ×2, 32 cm⁻¹, 1.9 km/s, 1.8 ps, 2.0%; branch 5 at q = (1/7, 0, 0), ×2, 44 cm⁻¹, 3.9 km/s, 0.71 ps, 2.0%; branch 5 at q = (1/7, 0, −1/3), ×2, 43 cm⁻¹, 3.3 km/s, 0.82 ps, 1.7%; branch 3 at q = (0, 1/3, 1/3), ×4, 31 cm⁻¹, 1.8 km/s, 0.92 ps, 1.4%; branch 13 at q = (0, 1/3, 0), ×2, 61 cm⁻¹, 1.9 km/s, 1.0 ps, 1.2%. The modes nearest Γ also stand for the longer waves that the mesh misses, so their shares, and those of the lowest frequencies, depend on the mesh. The four-phonon rates are sampled at random, so the lifetime and share of a mode that is scattered mostly that way can be far off.", "It would be 21% higher without four-phonon scattering, the same with one isotope of each element, and the same by relaxation times, which treat every collision as resisting the flow. Tunnelling between modes gives 76% of it, or 0.47 W/(m K), which is left out of the shares of the heat above. Our own correction for the longest sound waves, which phono3py's mesh samples poorly, gives 3% of the conductivity. In grains of 100 nm, whose walls scatter every phonon, it is 0.62 W/(m K), or 100% as much. That includes 0.47 W/(m K) of tunnelling, which was calculated again with the walls' scattering added to the modes' widths. Of the heat in those grains, tunnelling aside, half is carried below 65 cm⁻¹ and nine tenths below 297, and the lowest three branches carry 29%. With tunnelling, the conductivity within such a grain is 0.62 W/(m K) along a, 0.52 along b and 0.70 along c. Tunnelling isn't calculated again for the mean values without four-phonon scattering and with one isotope of each element, but is held at 0.47 W/(m K).", "By the fitted force constants, the lowest optical mode at Γ is 14 cm⁻¹, with 64% of its kinetic energy on O (18% on O8 and 17% on O4), 23% on Ba (16% on Ba2) and 11% on P; and the lowest mode of the waves that double the cell, at q = (0, 0, 1/2), is 23 cm⁻¹, with 59% of its kinetic energy on O (13% on O8 and 11% on O2), 19% on Ba (12% on Ba2) and 15% on P. Under 40 cm⁻¹ the fit can be off by tens of cm⁻¹, and can hide a weak instability. A mode can be low because its atoms are heavy, so these shares needn't show which atom is held most loosely.", "At 300 K its phonons are strongly damped. Heat then also shifts their frequencies, which is left out, and can change the value by a third or more. The widths and the four-phonon share may be too high, and the conductivity too low, since the crystal has stiff bonds, with phonons up to 1159 cm⁻¹, and where such bonds swing, as in a molecular ion, this method can overstate four-phonon scattering.", "Its harmonic spectrum, by frozen waves, leaves it unsettled whether any mode is imaginary. The lowest came out at 5i cm⁻¹ at Γ."]}, "run_times": {"this_property": ["Drawing of randomly displaced supercells: 16 s on 4 vCPUs (AMD EPYC).", "r²SCAN+U single point, 12 runs (spin-polarised): from 9.7 min (520 atoms, 1 k-point) to 28 min (416 atoms, 2 k-points) on 32 vCPUs (Intel Xeon), summing to 3.7 h.", "r²SCAN+U single point, 22 runs (spin-polarised): from 4.9 min (312 atoms, 1 k-point) to 52 min (416 atoms, 1 k-point) on 16 vCPUs, summing to 5.8 h.", "r²SCAN+U single point, 6 runs (spin-polarised): from 9 s (312 atoms, 1 k-point) to 49 s (520 atoms, 1 k-point) on one H100 GPU, summing to 2.4 min.", "PBEsol+U single point, 3 runs (104 atoms, spin-polarised): from 29 s (9 k-points) to 85 s (36 k-points) on 16 vCPUs (AMD EPYC), summing to 2.4 min.", "PBEsol+U search for the lowest filling of the orbitals (104 atoms, 4 k-points, spin-polarised, light settings): 19 min on 16 vCPUs (AMD EPYC).", "PBEsol+U relaxation (104 atoms, 9 k-points, spin-polarised, 6 steps): 59 s on 16 vCPUs (AMD EPYC).", "PBEsol+U single point with band energies, 2 runs (104 atoms, 36 k-points, spin-polarised): 2.7 min (bands at 26 k-points) and 3.8 min (bands at 42 k-points) on 16 vCPUs (AMD EPYC).", "PBEsol+U DFPT permittivity and Born charges with their ground state (104 atoms, 9 k-points, spin-polarised): 90 min on 32 vCPUs (Intel Xeon).", "phono3py and FourPhonon, phonon Boltzmann transport with three-phonon scattering and randomly sampled four-phonon processes, after a fit of force constants to given forces (52 atoms, 63 three-phonon q-points): 28 min on 16 vCPUs (AMD EPYC).", "Together these used 275 vCPU-hours and 2.4 min of an H100."]}}